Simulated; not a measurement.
{"formula": "K2SrP4O12", "space_group": "I-4", "property": "point defect", "of": {"defect": "Cl on O's site", "site": ["O", "8g", 0.1134, 0.6926, 0.0415]}, "method": {"name": "r²SCAN supercell at one k-point, searched from several starting structures in PBEsol, corrected for its size, and set against HSE06's band edges", "program": "VASP 6.6.1, with our DFT code for the band edges and the permittivity, and pydefect 0.10.1 for the correction", "known_error": "Twenty donors' levels were 0.15 eV from measured ones on average, but the seven deeper than 0.1 eV were 0.4 off and the worst 1.4; formation energies were 0.5 eV off for Schottky and Frenkel pairs, nearly all in halides, and a like calculation of neutral oxygen vacancies was 0.8 eV off."}, "notes": ["The remaining notes are on the crystal's structure and ground state.", "The gap in r²SCAN is typically 20 to 30% too narrow, by our tests."], "structure": {"cell": {"a": 7.441, "c": 10.164}, "sites": [["K", "4e", 0, 0, 0.1737], ["Sr", "2c", 0, 0.5, 0.25], ["P", "8g", 0.1586, 0.2193, 0.5338], ["O", "8g", 0.0535, 0.8045, 0.5651], ["O", "8g", 0.1134, 0.6926, 0.0415], ["O", "8g", 0.1887, 0.7521, 0.3369]], "relaxed_in": "r²SCAN", "starting_structure": "a measured one from the Crystallography Open Database"}, "values": {"host_band_gap_eV": 7.64, "stable_charges": [1, -1], "transition_levels": [{"charges": "+1/-1", "above_valence_band_eV": 4.39, "below_conduction_band_eV": 3.25}], "formation_energy_with_fermi_level_at_valence_band_top_eV": {"+1": -2.36, "0": 2.71, "-1": 6.43}, "formation_energy_with_fermi_level_in_mid_gap_eV": 1.46, "growth_for_these_energies": {"favours_the_defect": "most", "chemical_potentials_from_elements_at_0_K_eV": {"Cl": -1.2, "O": -3.03}, "in_equilibrium_with": ["Cl₂ gas at 1000 K and 1 bar", "elemental P", "solid SrP₂O₆ from the Materials Project", "solid KCl from the Materials Project"]}}, "ground_state": {"method": "r²SCAN", "program": "our DFT code", "energy_above_hull_meV_per_atom": 0, "magnetic_order": "none"}, "notes_on_the_results": {"notes": ["Charges from +1 to −1 were calculated, in a supercell of 76 atoms whose images lie 10.5 Å apart. There, at one k-point, VASP relaxed eleven defect structures with PBEsol, and then, with r²SCAN, the best at each charge that the defect held. A relaxation stops, often at its first step in the second functional, once it is predicted to gain under 4 meV more in the first or 8 meV in the second, and that gain is counted. One that runs out of steps may have up to 50 meV left. The size correction (after Kumagai and Oba) uses a static permittivity of 5.5 to 6.1 by axis. Of three sites it is on the one that is lowest at a charge of +1, by 0.10 and 1.03 eV in PBEsol. Its other charges were started only there, and on another site its levels may differ.", "Aligned by the mean electrostatic potential, HSE06's valence-band top lies 0.84 eV below r²SCAN's, and its conduction-band bottom 0.27 eV above r²SCAN's, whose gap is 6.53 eV with the supercell's settings. Unless it is said below, a deep level stays put while those edges move, so its depth changes by that edge's shift.", "The level (+1/−1) takes more than one electron at once (negative U), and there the charge 0 lies 0.67 eV higher.", "At a charge of +1, it has 1 P at 1.97 Å, where O had 1 P at 1.48 Å, and lies 0.4 Å off the site. At a charge of −1, it has 11 O at 3.03 to 3.55 Å, 4 P at 3.15 to 3.43 Å and 4 K at 3.42 to 3.51 Å, where O had 1 P at 1.48 Å, 3 O at 2.56 to 3.33 Å and 1 K at 3.28 Å, and lies 3.3 Å off the site.", "Cl₂ and O₂ are taken as no richer than at 1000 K and 1 bar, and all else is at 0 K. With the Fermi level less than 2.36 eV above the valence-band top, or less than 1.22 eV below the conduction-band bottom, its energy is below zero, so it would form until it had pushed the Fermi level back.", "At a charge of −1 it has moved so far that it is really an interstitial beside a vacancy. Only the nearest neighbours are listed, so longer bonds may be left out. HSE06 often makes so wide a gap too narrow, by a few tenths of an eV or, in the widest, by over 2 eV, so levels may lie further from one edge or both than is given, and one just inside the true gap may be missed. The edges' error also passes into the formation energies of charged states, and of those with a shallow or localised carrier."]}, "run_times": {"this_property": ["Our DFT code, r²SCAN single point (19 atoms, 45 k-points): 7 s on 4 vCPUs (Intel Xeon).", "Our DFT code, HSE06 single point with band energies (19 atoms, 16 k-points, bands at 1 k-point): 42 s on 16 vCPUs (Intel Xeon).", "Our DFT code, r²SCAN single point with band energies (19 atoms, 4×4×4 k-mesh, bands at 4 k-points): 13 s on 4 vCPUs (Intel Xeon).", "Our DFT code, r²SCAN DFPT Γ-point phonons, permittivity and Born charges with their ground state (19 atoms, 45 k-points): 7.2 min on 16 vCPUs (Intel Xeon).", "pydefect, finite-size charge corrections, 10 runs: 2 to 3 s each on 4 vCPUs (AMD EPYC), summing to 23 s.", "Its runs, timed or not, include those on the perfect crystal, and any on an element, but not those behind its hull of competing phases."]}}